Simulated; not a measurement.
{"formula": "Ca2WO5", "space_group": "P2_1/c", "property": "lattice thermal conductivity", "of": {"temperature_K": 300}, "method": {"name": "harmonic phonons by finite displacements in r²SCAN", "program": "Our DFT code for the forces and phonopy 4.13 for the interpolation, with our own scripts for the force constants and sums", "known_error": "In our tests of r²SCAN, 11 of 136 crystals with a measured structure had an imaginary mode, and in 7 crystals whose lowest mode was at 20i to 73i cm⁻¹, VASP's lay within 9 cm⁻¹ of it."}, "notes": ["The values leave out spin–orbit coupling.", "The remaining notes are on the crystal's structure and ground state.", "In a wide-gap oxide of Ti, V, Nb, Ta, Mo or W, the gap in r²SCAN is typically 0 to 15% below the measured edge of absorption, by our tests."], "caution": "Some of these results are doubtful; see the notes after them.", "structure": {"cell": {"a": 7.435, "b": 5.285, "c": 11.062, "beta": 109.11}, "sites": [["Ca", "4e", 0.1542, 0.0812, 0.3137], ["Ca", "4e", 0.3406, 0.5103, 0.1292], ["W", "2a", 0, 0, 0], ["W", "2b", 0.5, 0, 0], ["O", "4e", 0.0055, 0.229, 0.6126], ["O", "4e", 0.1139, 0.7033, 0.6457], ["O", "4e", 0.2511, 0.1277, 0.0003], ["O", "4e", 0.3929, 0.6926, 0.9276], ["O", "4e", 0.4438, 0.1538, 0.8332]], "relaxed_in": "r²SCAN", "starting_structure": "a calculated one from the Materials Project"}, "values": {"conductivity_W_per_m_K": null}, "ground_state": {"method": "r²SCAN", "program": "our DFT code", "energy_above_hull_meV_per_atom": 41, "magnetic_order": "none"}, "notes_on_the_results": {"notes": ["No conductivity was calculated, since the Boltzmann equation needs every phonon to be real.", "There are imaginary modes at 4 of the 8 wavevectors that were calculated. The lowest calculated mode is 103i cm⁻¹ at Γ. It has 48% of its kinetic energy on W, 41% on O and 11% on Ca, and moves the atoms mostly along a. O moves furthest. So the crystal would distort at 0 K, unless zero-point motion prevents it. Heat can make such a structure stable, which harmonic phonons can't show.", "The remaining notes are on the crystal's structure and ground state.", "Learned potentials relaxed some other structures of this formula and put them higher, and DFT didn't calculate them, so one may still be lower."]}, "run_times": {"this_property": ["Our DFT code, r²SCAN single point, 228 runs: from 17 s (32 atoms, 64 k-points) to 94 s (64 atoms, 32 k-points) on 16 vCPUs (AMD EPYC), summing to 3.0 h.", "Our DFT code, r²SCAN DFPT permittivity and Born charges with their ground state (32 atoms, 24 k-points, further k-points of its own for the field's response): 62 s on 16 vCPUs (AMD EPYC).", "phonopy, phonon spectrum and thermal properties from given force constants (32 atoms): 12 s on 4 vCPUs (AMD EPYC).", "phonopy, phonon density of states from given force constants (32 atoms): 5 s on 4 vCPUs (AMD EPYC).", "Together these used 49 vCPU-hours."]}}